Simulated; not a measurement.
{"formula": "MgZn7Se8", "space_group": "F-43m", "property": "phonon-limited carrier mobility", "of": {"carriers": "electrons"}, "method": {"name": "Iterated Boltzmann equation with all phonons and electron–phonon matrix elements in PBEsol at the structure given, dipoles and quadrupoles included, on bands that our own script fitted to HSE06's, without spin–orbit coupling", "program": "ABINIT 10.8.3, and our DFT code for HSE06's bands", "known_error": "It leaves out defects, dopants and two-phonon scattering, and in our tests on ten mobilities it gave 0.7 to 3.2 times the measured value, and typically 1.7 times."}, "notes": ["The mobility is the ordered model's. Order can split the bands' edges, and scattering by disorder is left out, so the disordered alloy's may be several times lower.", "The permittivities are PBEsol's, with its gap widened by 1.23 eV, as much as HSE06 widens it between PBEsol's edges. 1/ε∞ − 1/ε₀, together with the polar phonons' energy, sets how strongly those of long wavelength scatter. The polar phonons that scatter most may lie below the highest. At shorter wavelengths the scattering keeps more of PBEsol's own screening.", "The remaining notes are on the crystal's structure and ground state.", "The gap in r²SCAN is typically 20 to 30% too narrow, by our tests."], "caution": "Some of these results are doubtful; see the notes after them.", "values": {"drift_mobility_300K_cm2_per_V_s": 660, "weighted_mobility_300K_cm2_per_V_s": 35, "diffusion_coefficient_300K_cm2_per_s": 17, "momentum_relaxation_time_300K_fs": 56, "acoustic_branches_share_of_resistance_to_nearest_5_percent": 0, "conductivity_mass_300K_in_electron_masses": 0.15, "density_of_states_mass_of_all_valleys_300K_in_electron_masses": 0.14, "effective_density_of_states_300K_1e19_per_cm3": 0.13, "modelled_seebeck_coefficient_at_1e18_per_cm3_300K_microvolt_per_K": -220, "modelled_highest_power_factor_300K_microwatt_per_cm_K2": 5.0, "electronic_permittivity": 5.9, "static_permittivity": 9.0, "highest_phonon_energy_meV": 39}, "structure": {"cell": {"a": 11.402}, "sites": [["Mg", "4a", 0, 0, 0], ["Zn", "4b", 0.5, 0.5, 0.5], ["Zn", "24g", 0, 0.25, 0.25], ["Se", "16e", 0.128, 0.128, 0.128], ["Se", "16e", 0.6251, 0.6251, 0.6251]], "relaxed_in": "r²SCAN", "starting_structure": "an ordered model of a disordered alloy, made by putting other elements into a structure from the Materials Project or the Crystallography Open Database and relaxing it with the learned potential PET-OMat"}, "ground_state": {"method": "r²SCAN", "program": "our DFT code", "energy_above_hull_meV_per_atom": 9, "magnetic_order": "none"}, "notes_on_the_results": {"notes": ["The electrons lie in one valley at Γ.", "The Seebeck coefficient and the power factor are from a model with these carriers alone, in which the conductivity is a power of the energy, fitted to the Boltzmann equation's solution. The power factor is the highest within the doping that the model covers, at about 2 × 10¹⁸ per cm³. The model leaves out scattering by dopants, screening by their carriers, and phonon drag. In our tests on 19 samples of seven crystals, within the doping that it covers, the model gave 0.3 to 1.4 times the measured Seebeck coefficients, and typically 0.8 times. It gave 1.2 to 6 times four measured power factors.", "With PBEsol's own bands (conductivity mass 0.11 mₑ) and electronic permittivity (7.1), the mobility would be about 2.1 times as high. With a third as many wavevectors for the carriers, the mobility is 15% higher, so a finer mesh would probably lower it further."]}, "run_times": {"this_property": ["ABINIT, PBEsol search for band valleys with its ground state (16 atoms): 28 min on 32 vCPUs (AMD EPYC).", "ABINIT, PBEsol DFPT electron–phonon coupling with its ground state and iterative Boltzmann mobilities (16 atoms, 2×2×2 q-mesh, k-meshes up to 68×68×68 near the band edge): 7.3 h on 60 vCPUs (AMD EPYC)."]}}